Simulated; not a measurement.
{"formula": "FeMoCl6", "space_group": "P-31c", "property": "altermagnetism and spin splitting", "method": {"name": "r²SCAN+U+rVV10 (U = 2.5 eV on Fe and 2.7 eV on Mo)", "program": "dft", "known_error": "Its classing of a given order agreed with a second analysis for all 137 antiferromagnets in our tests, so it is as sure as the calculated order and structure."}, "notes": ["These values belong to the calculated collinear order, which may well not be the real one, and another order would have others.", "The remaining notes are on the crystal's structure and ground state.", "r²SCAN+U+rVV10 can choose the wrong magnetic order, or give one to a crystal that really has none."], "caution": "The crystal's structure or ground state is in some doubt; see the notes after the results.", "structure": {"cell": {"a": 6.159, "c": 11.587}, "sites": [["Fe", "2a", 0, 0, 0.25], ["Mo", "2c", "1/3", "2/3", 0.25], ["Cl", "12i", 0.0123, 0.3251, 0.1314]], "relaxed_in": "r²SCAN+U+rVV10 (U = 2.5 eV on Fe and 2.7 eV on Mo)", "starting_structure": "a calculated one from the Open Quantum Materials Database"}, "values": {"is_altermagnet": false, "largest_spin_moment_within_a_sphere_μB": 4.04}, "ground_state": {"method": "r²SCAN+U+rVV10", "program": "dft", "energy_above_hull_meV_per_atom": 0, "magnetic_order": "antiferromagnetic", "kind_of_order_is_decided_in_this_method": false}, "notes_on_the_results": {"notes": ["In the calculated order, spins are opposed in all of the Fe–Mo pairs at 3.56 Å. The real crystal's pattern can be another.", "It isn't an altermagnet, since an inversion takes one spin's atoms to the other's, which makes the two spins' bands the same at every k-point. None of the orders that were searched is one.", "The remaining notes are on the crystal's structure and ground state.", "The magnetic order is undecided, since the lowest states are too close to rank with confidence.", "The gap depends on the order: in r²SCAN+U+rVV10 and on the same k-points, another state, with a net moment of 2.0 μB per formula unit, has a gap that is 0.12 eV narrower.", "The gap in r²SCAN+U+rVV10 may be too narrow, but a U on Mo or W can also open a gap in a crystal that is really a metal."]}}